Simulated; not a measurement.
{"formula": "La5Co2Sb", "space_group": "I4/mcm", "property": "relaxed structure and formation energy", "method": {"name": "r²SCAN", "program": "dft", "known_error": "On magnetic metals in our tests, it missed measured formation enthalpies by 0.08 eV per atom and volumes by 2% on average. Its competing phases and elements may have used any of our builds. Put on one zero, their energies agreed within 0.13 meV per atom in nine of ten, but about one magnetic run in fifty ended in another state."}, "notes": ["A learned potential took the relaxation's first steps, and DFT finished it. No distortion of lower symmetry was looked for, except any that an order of spins or orbitals brings, so the crystal may be unstable against one.", "The values with spin–orbit coupling rest on a further run, with no atom moved and the spins started along c. All the others leave it out.", "The hull is built from a list of measured and predicted phases of these elements, in the same method. Most of those were relaxed by a learned potential and then loosely by DFT, which in a few left the potential's cell as it was.", "In our tests the cohesive energies of 22 transition metals missed by 0.4 eV per atom on average, and a compound carries its elements' errors in proportion.", "The states at the Fermi level are averaged over about 0.1 eV.", "A label such as La1 counts that element's sites, in the structure's order.", "The formation energy is relative to double hcp La, ferromagnetic fcc Co (lower in r²SCAN than its usual form) and rhombohedral Sb.", "Our list of phases has no other structure of this formula, so none was compared.", "r²SCAN puts the magnetic metals Cr, Fe and Co too low in energy beside many of their compounds, so one that has been made can seem unstable, most of all where that element is among its competing phases. In our tests, the formation energies of CoSb, Co₂P, Zr₂Co, HfCo₂, FeGe, FeSi and Cr₃Si lay about 0.1 to 0.2 eV per atom above measured ones, but those of Pt's alloys with Cr or Fe (CrPt₃, FePt, FePt₃ and Fe₃Pt) lay about as far below.", "r²SCAN can give a metal moments that are too large, or that the real one lacks, and can choose the wrong order."], "caution": "Some of these results are doubtful; see the notes after them.", "values": {"formation_energy_eV_per_atom": -0.373, "energy_above_hull_meV_per_atom": 78, "cohesive_energy_eV_per_atom": 4.33, "band_gap_eV": 0.0, "states_at_fermi_level_per_eV_per_atom": 0.46, "unenhanced_sommerfeld_coefficient_mJ_per_K2_per_mol_of_atoms": 1.08, "density_g_per_cm3": 6.78, "volume_Å3_per_atom": 28.58, "magnetic_order": "antiferromagnetic", "kind_of_order_is_decided_in_this_method": true, "net_moment_μB_per_formula_unit": 0.0, "formation_energy_with_spin_orbit_eV_per_atom": -0.375, "band_gap_with_spin_orbit_eV": 0.0, "states_at_fermi_level_with_spin_orbit_per_eV_per_atom": 0.46, "dimensions_of_bonding": 3, "is_polar": false, "nearest_neighbours_Å": {"La–Co": 2.91, "La–Sb": 3.47}, "neighbours": {"La1": "4 Co at 3.12 Å, 2 Sb at 3.47 Å and 8 La at 3.56 Å", "La2": "3 Co (1 at 2.91 and 2 at 3.06 Å), 2 Sb at 3.47 Å and 5 La at 3.56 to 3.89 Å", "Co": "8 La (2 at 2.91, 4 at 3.06 and 2 at 3.12 Å) and 1 Co at 3.29 Å", "Sb": "10 La at 3.47 Å"}, "lowest_mixture_of_other_formulas": [{"formula": "La5CoSb2", "space_group": "Pbam", "share_of_atoms": 0.5, "formation_energy_eV_per_atom": -0.841, "structure_is_by_analogy": true}, {"formula": "LaCo", "space_group": "P6_3/mmc", "share_of_atoms": 0.292, "formation_energy_eV_per_atom": -0.07, "structure_is_from": "our own calculations"}, {"formula": "La4Co", "space_group": "I4_1/amd", "share_of_atoms": 0.208, "formation_energy_eV_per_atom": -0.05, "structure_is_from": "Alexandria"}], "energy_above_that_mixture_meV_per_atom": 78}, "structure": {"cell": {"a": 8.123, "c": 13.862}, "sites": [["La", "4c", 0, 0, 0], ["La", "16l", 0.1591, 0.6591, 0.1318], ["Co", "8h", 0.3568, 0.8568, 0], ["Sb", "4a", 0, 0, 0.25]], "relaxed_in": "r²SCAN", "before_relaxation": {"source": "a calculated one, made by putting other elements into a structure from the Materials Project or the Crystallography Open Database and relaxing it with the learned potential PET-OMat", "space_group": "I4/mcm", "cell": {"a": 7.988, "c": 13.894}, "sites": [["La", "4c", 0, 0, 0], ["La", "16l", 0.1582, 0.6582, 0.1327], ["Co", "8h", 0.3554, 0.8554, 0], ["Sb", "4a", 0, 0, 0.25]]}}, "notes_on_the_results": {"notes": ["In its magnetic order, a distortion strains the crystal by up to 0.2% and shifts atoms by up to 0.04 Å, which is averaged out in the structure that is given."]}, "run_times": {"relaxation_and_ground_state": ["The learned potential PET-OMat, first guess at the structure, which DFT may not use (16 atoms): 12 s on 4 vCPUs (Intel Xeon).", "r²SCAN single point, 3 runs (16 atoms): from 19 s (5×5×5 k-mesh, light settings) to 43 s (3×3×3 k-mesh, spin-polarised) on 4 vCPUs (AMD EPYC), summing to 91 s.", "r²SCAN single point, 14 runs (spin-polarised): from 17 s (16 atoms, 5×5×5 k-mesh, light settings) to 1.9 min (32 atoms, 64 k-points, light settings) on 16 vCPUs (AMD EPYC), summing to 9.6 min.", "r²SCAN single point (32 atoms, 64 k-points, spin-polarised, light settings): 42 s on 32 vCPUs (AMD EPYC).", "r²SCAN relaxation, 4 runs (spin-polarised): from 34 s (16 atoms, 5×5×5 k-mesh, 5 steps) to 4.1 min (32 atoms, 60 k-points, 7 steps) on 16 vCPUs, summing to 6.0 min.", "r²SCAN single point with band energies (32 atoms, 108 k-points, bands at 70 k-points, spin-polarised): 3.1 min on 16 vCPUs (Intel Xeon).", "r²SCAN single point with density of states (32 atoms, 32 k-points, 256-point k-mesh for the density of states, spin-polarised): 2.0 min on 16 vCPUs (AMD EPYC).", "r²SCAN+SOC single point with density of states (32 atoms, 32 k-points, 256-point k-mesh for the density of states): 11 min on 16 vCPUs (AMD EPYC).", "Together these used 8.9 vCPU-hours."]}}